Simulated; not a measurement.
{"formula": "Ba3ErRu2O9", "space_group": "P6_3/mmc", "property": "electric field gradients and quadrupole couplings", "method": {"name": "r²SCAN", "program": "our DFT code", "known_error": "In our tests on 74 crystals, none a known magnet or with a U, 83 quadrupole couplings lay typically 10% from the measured ones, but small ones can be far off, and in four salts with nearly degenerate d orbitals Fe's Mössbauer splittings were mostly 1.6 to 3 times too large."}, "notes": ["The gradients are for atoms at rest. Vzz is the tensor's principal value of largest size. A coupling is the size of eQVzz/h, for the isotope's tabulated quadrupole moment Q (Stone, IAEA, INDC(NDS)-0833, 2021). A site's number counts its element's sites in the structure's order.", "The gradients are those of the magnetic state, whose order, uneven filling of the orbitals or slight distortion can give a site a gradient or an asymmetry that the structure's symmetry forbids. Where it makes a site's atoms differ, the largest is given. An NQR line leaves out the hyperfine field of that order, which would split it.", "Any hyperfine field from the 4f moments of Er is left out.", "The remaining notes are on the crystal's structure and ground state.", "Er is calculated as trivalent, with its 4f electrons held in the core, so their moment and levels are left out. Its PAW file is pslibrary's, regenerated with an added f projector that was set by agreement with VASP.", "r²SCAN can choose the wrong magnetic order, or give one to a crystal that really has none."], "caution": "The crystal's structure or ground state is in some doubt; see the notes after the results.", "values": {"sites": {"Ba1": {"Vzz_1e21_V_per_m2": 1.89, "asymmetry": 0.0, "isotope": "137Ba", "quadrupole_coupling_size_MHz": 10.8, "highest_NQR_line_MHz": 5.4}, "Ba2": {"Vzz_1e21_V_per_m2": 0.68, "asymmetry": 0.0, "isotope": "137Ba", "quadrupole_coupling_size_MHz": 3.87, "highest_NQR_line_MHz": 1.94}, "Er": {"Vzz_1e21_V_per_m2": null}, "Ru": {"Vzz_1e21_V_per_m2": -9.48, "asymmetry": 0.0, "isotope": "101Ru", "quadrupole_coupling_size_MHz": 105, "highest_NQR_line_MHz": 31.6}, "O1": {"Vzz_1e21_V_per_m2": -5.45, "asymmetry": 0.01, "Vzz_axis": "at right angles to c", "isotope": "17O", "quadrupole_coupling_size_MHz": 3.38, "highest_NQR_line_MHz": 1.01}, "O2": {"Vzz_1e21_V_per_m2": 5.4, "asymmetry": 0.35, "Vzz_axis": "towards a neighbouring Ru", "isotope": "17O", "quadrupole_coupling_size_MHz": 3.34, "highest_NQR_line_MHz": 0.98}}}, "structure": {"cell": {"a": 5.895, "c": 14.387}, "sites": [["Ba", "2b", 0, 0, 0.25], ["Ba", "4f", "1/3", "2/3", 0.0967], ["Er", "2a", 0, 0, 0], ["Ru", "4f", "1/3", "2/3", 0.6612], ["O", "6h", 0.5111, 0.0222, 0.25], ["O", "12k", 0.175, 0.35, 0.5877]], "relaxed_in": "r²SCAN", "starting_structure": "a measured one from the Crystallography Open Database"}, "ground_state": {"method": "r²SCAN", "program": "our DFT code", "energy_above_hull_meV_per_atom": 0, "magnetic_order_without_4f_moments": "antiferromagnetic"}, "notes_on_the_results": {"notes": ["In 10²¹ V/m², Vzz comes out as +2.01 (asymmetry 0.00) at Er. That isn't given as a value, since the 4f electrons are frozen as a round shell, which leaves out their own gradient.", "By Löwdin's projections, O1's p orbital along the axis of Vzz holds 1.73 electrons, and the two across it 1.60 each on average; O2's p orbital along the axis of Vzz holds 1.54 electrons, and the two across it 1.69 each on average. These counts move charge from anions to cations, so they compare only between sites with like neighbours, and to about 0.03 electron. In our tests an imbalance of under 0.2 electron followed the gradient poorly.", "The remaining notes are on the crystal's structure and ground state.", "Without a U, the gap in r²SCAN of a compound with moments on an open d shell can be several times too narrow.", "The ground state leaves out spin–orbit coupling, which is strong on Ru, and can change or remove the moments, and with them the order and any gap."]}, "run_times": {"this_property": ["Our DFT code, r²SCAN single point with electric field gradients (30 atoms, 147 k-points, spin-polarised): 33 s on 16 vCPUs (AMD EPYC).", "Our DFT code, r²SCAN single point (30 atoms, 147 k-points, spin-polarised): 60 s on 16 vCPUs (AMD EPYC).", "Together these used 25 vCPU-minutes."]}}